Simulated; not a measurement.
{"formula": "Mn(BF4)2", "space_group": "C2/m", "property": "refractive index and optical absorption", "method": {"name": "r²SCAN+U+rVV10 by independent particles, moved to HSE06's gap, without excitons, local fields, phonons or spin–orbit coupling", "program": "dft", "known_error": "We have no test on magnets, and in our tests on 54 other crystals with direct gaps over 1.2 eV, it missed the refractive index measured below the gap by 3% on average."}, "notes": ["In a magnet one shift for all transitions is crude, and those within an ion's own shell, which colour many such crystals, are missing. Local fields would lower the index and the absorption most for light polarised perpendicular to its chains.", "The onsets share the error of HSE06's gap. We have no test on such salts of divalent manganese, and in our tests on ten ionic halides without moments, to which it gave 4 to 6 eV, HSE06 was 1.1 to 2.6 eV narrower than the measured band gap.", "The remaining notes are on the crystal's structure and ground state.", "In our tests on five chlorides and bromides, the gap in r²SCAN with a U was up to 1.5 eV too narrow. We have tested no fluoride, whose gap may be several eV too narrow.", "r²SCAN+U+rVV10 can choose the wrong magnetic order, or give one to a crystal that really has none."], "caution": "The crystal's structure or ground state is in some doubt; see the notes after the results.", "structure": {"cell": {"a": 9.282, "b": 5.396, "c": 5.049, "beta": 105.56}, "sites": [["Mn", "2a", 0, 0, 0], ["B", "4i", 0.2008, 0, 0.6792], ["F", "4i", 0.1595, 0, 0.3875], ["F", "4i", 0.3523, 0, 0.7765], ["F", "8j", 0.1328, 0.206, 0.7723]], "relaxed_in": "r²SCAN+U+rVV10 (U = 1.7 eV on Mn)", "starting_structure": "a calculated one from the Alexandria database"}, "values": {"refractive_index_at_long_wavelengths": 1.4, "electronic_permittivity": 1.95, "refractive_index_at_589_nm": 1.4, "refractive_index_at_589_nm_by_polarisation": {"along b": 1.39, "at 46° from a": 1.4, "at 30° from c": 1.42}, "birefringence_at_long_wavelengths": 0.029, "birefringence_at_589_nm": 0.03, "abbe_number": 130, "onset_of_direct_absorption_at_1_per_μm_eV": 9.21, "onset_above_band_gap_eV": 1.94, "onset_of_direct_absorption_at_10_per_μm_eV": 9.97, "direct_absorption_at_589_nm_per_μm": 0, "efficiency_of_an_ideal_solar_cell_0.5_μm_thick_by_direct_absorption_percent": 0.0}, "ground_state": {"method": "r²SCAN+U+rVV10", "program": "dft", "energy_above_hull_meV_per_atom": 52, "magnetic_order": "ferromagnetic", "kind_of_order_is_decided_in_this_method": false}, "notes_on_the_results": {"notes": ["Every transition is moved up by 1.40 eV, which makes the least direct gap 7.59 eV, as in HSE06. The band gap in HSE06 is 7.27 eV, and without a phonon or the flip of a spin nothing is absorbed between the two.", "The transition across r²SCAN+U+rVV10's least direct gap, at Γ, is forbidden or nearly so: its Kane energy 2|p|²/m is under 0.01 eV. The first transition at that point whose mean Kane energy is 1 eV or more lies 2.08 eV higher.", "Direct absorption that is under 1 per μm, but can still matter in a thick piece, begins at the least direct gap of 7.59 eV.", "The polarisations' onsets lie close together: their spread, from where one reaches 1 per μm to where all do, is 0.07 eV.", "Up to 15 eV, the mean ε₂, smoothed by 0.1 eV, has peaks of 0.80 at 10.4 eV, 0.78 at 11.4 eV, 1.0 at 12.5 eV and 0.88 at 13.9 eV.", "The remaining notes are on the crystal's structure and ground state.", "The crystal lies 52 meV per atom above another structure of this formula, a measured one (COD 4331423) in space group Pnma.", "The magnetic order is undecided, since the lowest states are too close to rank with confidence.", "The gap depends on the order: in r²SCAN+U+rVV10 and on the same k-points, another state, with opposed spins and no net moment, has a gap that is 0.10 eV wider."]}, "run_times": {"this_property": ["HSE06 single point with band energies (11 atoms, 48 k-points, bands at 5 k-points, spin-polarised): 21 s on 16 vCPUs (AMD EPYC).", "r²SCAN+U+rVV10 single point with independent-particle optics (11 atoms, 336 k-points, 77 bands, k·p interpolation between the k-points, spin-polarised): 32 s on 16 vCPUs (AMD EPYC).", "r²SCAN+U+rVV10 single point with independent-particle optics (11 atoms, 336 k-points, 1 k-point for the optics, 26 empty bands, spin-polarised): 22 s on 16 vCPUs (AMD EPYC).", "Together these used 20 vCPU-minutes."]}}